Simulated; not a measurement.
{"formula": "CaCoZnGa2", "space_group": "P4/mmm", "property": "magnetocrystalline anisotropy and orbital moments", "method": {"name": "r²SCAN with spin–orbit coupling, in the projected form, by second variation, summed by tetrahedra", "program": "dft", "known_error": "On 20 ferromagnetic metals in our tests, given their measured structures and orders, it had the measured easy direction for 16 and the anisotropy constant within a factor of two for 10, but another order can reverse its sign. r²SCAN has no unique form for spins that can tilt. On 60 random magnets with small cells, in the DFT code but with smearing, older PAW data and coarser k-meshes, the spin–orbit part in its multicollinear form, which we trust less, differed from the projected form's by a median of 21%, and had the other sign for 6. In the projected form, second variation came within 10% of self-consistent runs for 56 of the 58 of those that had both."}, "notes": ["The anisotropy is for 0 K, and includes the dipolar energy. We haven't tested the orbital moments against measurements.", "The remaining notes are on the crystal's structure and ground state.", "r²SCAN puts the magnetic metals Cr, Fe and Co too low in energy beside many of their compounds, so one that has been made can seem unstable, most of all where that element is among its competing phases.", "r²SCAN can give a metal moments that are too large, or that the real one lacks, and can choose the wrong order."], "structure": {"cell": {"a": 4.515, "c": 4.615}, "sites": [["Ca", "1a", 0, 0, 0], ["Co", "1d", 0.5, 0.5, 0.5], ["Zn", "1c", 0.5, 0.5, 0], ["Ga", "2e", 0, 0.5, 0.5]], "relaxed_in": "r²SCAN", "starting_structure": "a calculated one from the Alexandria database"}, "values": {"anisotropy_constant_MJ_per_m3": 0.17, "anisotropy_energy_meV_per_magnetic_atom": 0.099, "easy_axis": "c", "direction_is_clear_of_the_k_point_error": true, "spin_magnetisation_T": 0.14, "orbital_moments_μB": {"spins along c": {"Co": 0.042}, "spins along a": {"Co": 0.037}}}, "ground_state": {"method": "r²SCAN", "program": "dft", "energy_above_hull_meV_per_atom": 127, "magnetic_order": "ferromagnetic"}, "notes_on_the_results": {"notes": ["Spin–orbit coupling is added to the collinear state by second variation. In r²SCAN the spin moments within atomic spheres are Ca 0.10, Co 0.90 μB.", "The easy axis is c. Spins at right angles to it, along a, cost 0.099 meV per magnetic atom more, so K = 0.169 MJ/m³, to within about 0.008 from the k-points and how they are summed.", "In meV per magnetic atom, the energy along a less that along c is made of +0.103 from spin–orbit coupling in second variation with smearing, −0.004 from removing the smearing and +0.000 from the dipolar fields between the atoms (without a sample's shape). Half the change in each element's spin–orbit energy is Ca −0.005, Co +0.080, Zn −0.014, Ga +0.040. That splits what two elements cause together equally between them, and would add up to the first part if second order were exact.", "Orbital moments are means over a site's atoms, projected on orthogonalised (Löwdin) atomic orbitals, in second variation, and positive where parallel to the atom's spin.", "The anisotropy field 2|K|/M would be 3.11 T and the hardness 3.38, but no field, magnetic hardness or energy product is given as a value where μ₀M is under 0.2 T.", "The dipolar part is summed over the spin density of the run without spin–orbit coupling. It leaves out each atom's field on itself, taking an atom to be all the points that lie nearest to it.", "In its projected form, r²SCAN sees the spin density only along the direction that is being tested, so a tilt of the spins away from that direction has no exchange field.", "The finest k-mesh has 3,072 points. The directions' energies are summed on it by tetrahedra, which have no smearing but converge more slowly with the k-mesh. The density, the spin and orbital moments and the elements' shares have a Gaussian smearing of 0.1 eV. The PAW data and the cutoff, of 561 eV, are the defaults of the DFT code."]}, "run_times": {"this_property": ["r²SCAN single point (5 atoms, 384 k-points, spin-polarised): 20 s on 4 vCPUs (Intel Xeon).", "NumPy and SciPy, dipolar sum over the spin density: 4 s on 4 vCPUs (Intel Xeon).", "r²SCAN single point with force-theorem magnetic anisotropy, continued from the converged state (5 atoms, 384 k-points, 3,072-point k-mesh for the non-self-consistent bands, spin-polarised): 1.9 min on 4 vCPUs (Intel Xeon).", "Together these used 9.1 vCPU-minutes."]}}